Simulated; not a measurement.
{"formula": "BaCaAu5Si2", "space_group": "P4/mmm", "property": "electric field gradients and quadrupole couplings", "method": {"name": "r²SCAN", "program": "dft", "known_error": "These runs use's own PAW data, which differ from the ground state's."}, "notes": ["The gradients are for atoms at rest. Vzz is the tensor's principal value of largest size. A coupling is the size of eQVzz/h, for the isotope's tabulated quadrupole moment Q (Stone, IAEA, INDC(NDS)-0833, 2021). A site's number counts its element's sites in the structure's order.", "Spin–orbit coupling is left out, which can move the gradients at and beside Au. In our tests it moved some heavy elements' by next to nothing, and Bi's in Bi₂Se₃ by over half."], "caution": "Some of these results are doubtful; see the notes after them.", "values": {"sites": {"Ba": {"Vzz_1e21_V_per_m2": 1.22, "asymmetry": 0.0, "isotope": "137Ba", "quadrupole_coupling_size_MHz": 6.96, "highest_NQR_line_MHz": 3.48}, "Ca": {"Vzz_1e21_V_per_m2": -0.93, "asymmetry": 0.0, "isotope": "43Ca", "quadrupole_coupling_size_MHz": 0.917, "highest_NQR_line_MHz": 0.196}, "Au1": {"Vzz_1e21_V_per_m2": -71.2, "asymmetry": 0.0, "Vzz_axis": "along c (towards a neighbouring Si)", "isotope": "197Au", "quadrupole_coupling_size_MHz": 942, "highest_NQR_line_MHz": 471}, "Au2": {"Vzz_1e21_V_per_m2": -39.6, "asymmetry": 0.27, "Vzz_axis": "at right angles to c", "isotope": "197Au", "quadrupole_coupling_size_MHz": 524, "highest_NQR_line_MHz": 265}, "Si": {"Vzz_1e21_V_per_m2": -0.09, "asymmetry": 0.0}}}, "structure": {"cell": {"a": 4.759, "c": 9.63}, "sites": [["Ba", "1a", 0, 0, 0], ["Ca", "1b", 0, 0, 0.5], ["Au", "1c", 0.5, 0.5, 0], ["Au", "4i", 0, 0.5, 0.3041], ["Si", "2h", 0.5, 0.5, 0.2507]], "relaxed_in": "r²SCAN", "starting_structure": "a calculated one from the Alexandria database"}, "ground_state": {"method": "r²SCAN", "program": "dft", "energy_above_hull_meV_per_atom": 87, "magnetic_order": "none"}, "notes_on_the_results": {"notes": ["By Löwdin's projections in the DFT code, Au1's d orbitals hold 9.64 electrons, and dxy + dx²−y² − (dxz + dyz)/2 − dz² is +0.13, with z along the axis of Vzz; Au2's d orbitals hold 9.67 electrons, and dxy + dx²−y² − (dxz + dyz)/2 − dz² is +0.13, with z along the axis of Vzz. These counts move charge from anions to cations, so they compare only between sites with like neighbours, and to about 0.03 electron. A positive imbalance makes Vzz more positive, but uneven p orbitals, which aren't counted, often outweigh it.", "The gradient at Au1 and Au2 is less sure than the known error says. Those of linear gold(I) were 11 to 38% too small, and those of square-planar gold(III) up to 1.9 mm/s off, most of all where the measured one is near zero.", "At Ba, Ca and Si, a coarser mesh of k-points may change the gradient by up to a quarter, or by 0.04 × 10²¹ V/m² where it is small."]}, "run_times": {"this_property": ["r²SCAN single point with electric field gradients (9 atoms, 1,728 k-points): 2.0 min on 4 vCPUs (Intel Xeon).", "r²SCAN single point with electric field gradients on a coarser k-mesh as a check (9 atoms, 968 k-points): 33 s on 4 vCPUs (Intel Xeon).", "r²SCAN single point (9 atoms, 432 k-points): 39 s on 4 vCPUs (Intel Xeon).", "Together these used 13 vCPU-minutes."]}}